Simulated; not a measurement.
{"formula": "Cs2PbZr3O8", "space_group": "R3m", "property": "effective masses", "method": {"name": "r²SCAN without spin–orbit coupling or phonons, as the bare bands' conductivity masses, averaged over each edge's carriers at 300 K", "program": "The DFT code and BoltzTraP2 26.3.1", "known_error": "We have no test on bands as narrow as its holes', whose masses depend strongly on the functional, and whose real carriers often hop as small polarons, while in our tests the electrons' masses of 12 semiconductors were 8% off HSE06's."}, "notes": ["A carrier's mass is the harmonic mean over directions.", "The distance to the next band is the least at one k-point, among the states within 0.1 eV of the edge.", "Spin–orbit coupling on its heavy atoms can change the masses markedly.", "Coordinates of k are in the reciprocal axes of the conventional cell.", "The remaining notes are on the crystal's structure and ground state.", "The gap in r²SCAN is typically 20 to 30% too narrow, by our tests.", "With spin–orbit coupling a gap in r²SCAN is usually too narrow, so it needn't be nearer the real one than the gap without."], "values": {"electron_mass_mₑ": 0.73, "electron_masses_by_direction_mₑ": {"in the ab plane": 0.62, "along c": 1.1}, "electron_density_of_states_mass_mₑ": 0.71, "effective_density_of_conduction_states_at_300_K_per_cm3": 1.5e+19, "conduction_bottom_at": "zone-boundary point k = (0, 0, 1.5)", "distance_to_the_next_conduction_band_eV": 0.24, "hole_mass_mₑ": 4.2, "hole_masses_by_direction_mₑ": {"in the ab plane": 5.0, "along c": 3.1}, "hole_density_of_states_mass_mₑ": 7.4, "effective_density_of_valence_states_at_300_K_per_cm3": 5.1e+20, "valence_top_at": "zone-boundary point k = (0, 0.5, 1)", "distance_to_the_next_valence_band_eV": 0.16}, "structure": {"cell": {"a": 6.518, "c": 21.734}, "sites": [["Cs", "3a", 0, 0, 0], ["Cs", "3a", 0, 0, 0.3652], ["Pb", "3a", 0, 0, 0.5961], ["Zr", "9b", 0.1697, 0.8303, 0.8312], ["O", "3a", 0, 0, 0.2174], ["O", "3a", 0, 0, 0.7872], ["O", "9b", 0.1468, 0.8532, 0.1177], ["O", "9b", 0.176, 0.824, 0.5508]], "relaxed_in": "r²SCAN", "starting_structure": "a calculated one from the Alexandria database"}, "ground_state": {"method": "r²SCAN", "program": "dft", "energy_above_hull_meV_per_atom": 50, "magnetic_order": "none"}, "run_times": {"this_property": ["r²SCAN single point with band energies (14 atoms, 50 k-points, bands at 28 k-points): 24 s on 4 vCPUs (Intel Xeon).", "r²SCAN single point with band energies, 4 runs (14 atoms, 50 k-points): from 21 s (bands at 68 k-points) to 39 s (bands at 320 k-points) on 16 vCPUs (Intel Xeon), summing to 2.1 min.", "BoltzTraP2, band interpolation and Boltzmann transport (14 atoms, 6 bands, 230 irreducible k-points): 5 s on 4 vCPUs (AMD EPYC).", "Together these used 35 vCPU-minutes."]}}